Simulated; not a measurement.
{"material": "amorphous Si₆₀Y₄₀ oxide", "nominal_atomic_percent": {"O": 64.29, "Si": 21.43, "Y": 14.29}, "how_its_cells_were_made": "The learned potential PET-MAD-S 1.6 cooled 6 melts of about 98 atoms (starting temperature 3900 to 4400 K) at 87 to 97 K/ps, with its pressure corrected to DFT's, to 45% of their starting temperature, and then to 300 K in a few ps. VASP, in r²SCAN+rVV10 without spin, then relaxed each glass's atoms and volume at 0 K. Springs kept the hot anions from pairing. So fast a quench leaves more disorder than a real glass has, and the composition may really crystallise or unmix.", "cell": "Number 3 of 6. One cell's values scatter about the glass's.", "atoms_in_the_cell": {"O": 63, "Si": 21, "Y": 14}, "structure": {"method": "A learned potential's quench, last relaxed in r²SCAN+rVV10 by our DFT code.", "cubic_cell_side_angstrom": 10.887, "positions_angstrom": {"O": [[2.4, 6.53, 1.28], [8.67, 1.33, 8.48], [9.1, 3.29, 10.04], [8.9, 6.54, 8.77], [6.88, 3.18, 1.14], [10.31, 3.61, 5.07], [1.39, 6.55, 9.43], [6.6, 2.86, 8.95], [10.73, 0.23, 6.69], [3.31, 6.22, 3.78], [3.72, 1.14, 5.14], [6.83, 1.37, 6.57], [2.01, 8.47, 3.16], [3.16, 2.81, 3.07], [8.37, 9.2, 2.15], [8.67, 4.0, 7.64], [8.96, 10.49, 4.54], [4.73, 4.07, 0.23], [1.12, 1.57, 4.32], [1.95, 0.49, 8.56], [9.67, 5.61, 0.07], [4.84, 6.79, 10.84], [1.03, 2.49, 1.77], [6.28, 7.3, 3.85], [7.07, 5.33, 10.35], [1.19, 4.13, 10.66], [6.33, 5.44, 6.52], [8.53, 5.51, 4.46], [2.17, 9.85, 5.72], [5.79, 9.75, 4.7], [1.08, 8.67, 7.82], [9.48, 9.82, 10.59], [6.53, 10.56, 8.58], [8.03, 7.62, 0.23], [5.08, 3.4, 4.95], [7.8, 3.15, 4.15], [2.76, 2.08, 10.59], [1.93, 4.58, 5.47], [2.58, 0.35, 2.38], [5.89, 7.42, 8.45], [10.57, 10.7, 2.36], [6.22, 5.55, 1.95], [1.34, 9.23, 10.23], [0.13, 1.53, 10.51], [5.3, 1.46, 3.13], [4.38, 0.46, 9.89], [10.51, 7.92, 1.33], [4.26, 5.43, 8.0], [6.53, 0.58, 0.32], [8.5, 10.11, 7.05], [3.68, 2.28, 8.0], [5.58, 9.12, 10.5], [7.55, 7.98, 5.99], [1.9, 7.21, 5.77], [9.67, 4.03, 2.48], [3.44, 8.12, 9.08], [0.67, 6.0, 3.69], [4.25, 8.36, 2.31], [8.2, 0.89, 2.55], [10.54, 8.72, 5.7], [4.91, 7.58, 6.07], [0.77, 3.17, 7.36], [10.74, 5.56, 6.83]], "Si": [[9.11, 10.5, 2.88], [4.94, 7.87, 9.67], [1.24, 2.55, 0.15], [6.23, 4.59, 0.64], [9.72, 10.1, 5.96], [4.27, 2.27, 4.14], [8.39, 6.26, 10.25], [1.79, 8.1, 9.17], [5.87, 10.66, 10.02], [6.21, 8.23, 5.19], [8.2, 2.94, 8.75], [9.2, 8.68, 0.77], [3.17, 1.3, 9.16], [7.59, 0.43, 7.64], [9.16, 4.06, 4.03], [1.92, 6.0, 4.67], [1.87, 1.74, 2.95], [3.02, 7.32, 2.57], [0.47, 4.21, 6.16], [1.24, 8.61, 6.18], [5.27, 6.48, 7.25]], "Y": [[1.78, 1.28, 6.37], [3.61, 9.97, 4.08], [6.22, 7.75, 1.72], [1.21, 9.56, 1.48], [8.59, 6.2, 6.61], [8.96, 2.42, 1.13], [7.03, 1.09, 4.43], [0.25, 5.74, 1.63], [10.73, 10.77, 9.05], [6.38, 5.09, 4.13], [4.98, 1.94, 0.97], [5.4, 3.39, 7.28], [3.2, 5.44, 10.2], [10.58, 4.82, 8.95]]}}, "density": {"method": "The volume that VASP's r²SCAN+rVV10 gave after the learned potential's quench.", "known_error": "It was 4% from the measured density (root mean square) in 45 oxide glasses and dense films.", "g_per_cm3": 3.66}, "thermal_conductivity": {"method": "Calculated by the harmonic theory of Allen and Feldman, in r²SCAN+rVV10 without spin, by our plane-wave PAW DFT code. That relaxed the cell's atoms again at its volume, to 0.003 eV/Å, and found its force constants by perturbation theory, at 500 eV and Γ. They were interpolated to 4×4×4 wavevectors, with the long-ranged forces of the Born charges. A mode's diffusivity sums its couplings to the others by the heat flux, and we gave that sum's delta function a Gaussian's standard deviation of 1.3 meV, which is four spacings of the lower half of the modes. The modes have Bose–Einstein statistics, and the structure is frozen at every temperature. Anharmonicity, the long free paths of sound waves, any electrons' heat and a film's interfaces are left out.", "known_error": "It usually reads low, and it failed its check on films. For about 55 bulk oxide glasses at room temperature, it gave a median 0.8 of the measured value, and 0.65 to 1.1 for eight in ten. About a quarter of those were measured as diffusivities, which we multiplied by our own heat capacities. For 19 oxide and nitride films the median was 0.8 too, but that range was 0.5 to 1.6, and it predicted the changes between one laboratory's films no better than assuming none. In–Zn and In–Ga–Zn oxides read 0.45 to 0.75, and no oxide of Hf or Zr could be checked. Other temperatures are nearly unchecked, and the cold values can be much lower still, as Si₃N₄'s was at 100 K.", "at_300_k_w_per_m_k": 0.731, "along_x_y_and_z_at_300_k_w_per_m_k": [0.656, 0.664, 0.872], "by_temperature_w_per_m_k": {"100 K": 0.396, "150 K": 0.528, "200 K": 0.618, "250 K": 0.682, "300 K": 0.731, "400 K": 0.797, "500 K": 0.838, "600 K": 0.865}}, "dielectric_response": {"method": "Perturbation theory in r²SCAN+rVV10 by our DFT code, on a shifted 2×2×2 mesh, with the ions' part from the harmonic modes at Γ. One soft mode can dominate that part in a cell.", "known_error": "These weren't themselves checked against measurements. In 356 oxide cells both constants were a median 2% above those of a method in VASP, whose static constant erred by about 25% against measured oxides. That one was 1.6 to 1.8 times too high for five of nine films with much La or Zr, and only 0.4 to 0.6 of the four highest measured constants, those of Nb₂O₅, SrTa₂O₆, LaLuO₃ and a bismuth borate.", "electronic_dielectric_constant": 2.92, "static_dielectric_constant": 10.2, "mean_born_charges_e": {"O": -1.88, "Si": 3.2, "Y": 3.68}}, "run_times": ["r²SCAN+rVV10 relaxation, perturbation theory with a field and Allen–Feldman sums in our DFT code (98 atoms): 377 s on 16 vCPUs (AMD EPYC)."]}